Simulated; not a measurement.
{"formula": "BiPdSe", "space_group": "P3m1", "property": "Bader charges", "method": {"name": "r²SCAN, with Bader's analysis of the density", "program": "our DFT code", "known_error": "In our tests on over 100 crystals, our DFT code's and VASP's mean charges of an element differed by 0.01 e in the median, and by about 0.3 e at most, in perchlorates, where our DFT code's match a calculation with all the electrons."}, "notes": ["A Bader charge is not an oxidation state: in a salt it's usually smaller, and in an alloy it also counts how the atoms share the space.", "Our own script averages the atoms' charges, and gives any maximum of the density on a bond between two like atoms of a non-metal or metalloid to those atoms.", "Electrons between the atoms, as in an electride, count as an atom's unless the density has a maximum there.", "The values leave out spin–orbit coupling."], "structure": {"cell": {"a": 4.031, "c": 4.923}, "sites": [["Bi", "1a", 0, 0, 0], ["Pd", "1b", "1/3", "2/3", 0.295], ["Se", "1c", "2/3", "1/3", 0.5296]], "relaxed_in": "r²SCAN", "starting_structure": "a calculated one from the Alexandria database"}, "values": {"mean_charges_e": {"Bi": 0.72, "Pd": -0.21, "Se": -0.51}, "mean_basin_volumes_Å3": {"Bi": 25.6, "Pd": 19.0, "Se": 24.6}}, "ground_state": {"method": "r²SCAN", "program": "our DFT code", "energy_above_hull_meV_per_atom": 97, "magnetic_order": "none"}, "notes_on_the_results": {"notes": ["The remaining notes are on the crystal's structure and ground state.", "The crystal lies 97 meV per atom above another structure of this formula, one from the Materials Project in space group P2_13."]}, "run_times": {"this_property": ["Our DFT code, r²SCAN single point with Bader charges (3 atoms, 3,888 k-points): 28 s on 4 vCPUs (Intel Xeon)."]}}